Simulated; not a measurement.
{"formula": "AgSbS2", "space_group": "C2/c", "property": "point defect", "of": {"defect": "Ag on Sb's site"}, "method": {"name": "r²SCAN supercell at one k-point, searched from several starting structures in PBEsol, corrected for its size, and set against HSE06's band edges", "program": "VASP 6.6.1, with our DFT code for the band edges and the permittivity, and pydefect 0.10.1 for the correction", "known_error": "This sort of defect wasn't checked systematically, but donors' levels deeper than 0.1 eV were 0.4 eV from measured ones on average, and anion vacancies' 0.6 eV; formation energies were 0.5 eV off for Schottky and Frenkel pairs, nearly all in halides, and a like calculation of neutral oxygen vacancies was 0.8 eV off."}, "notes": ["Charges from +2 to −4 were calculated, in a supercell of 80 atoms whose images lie 12.8 Å apart. There, at one mean-value k-point, away from Γ, VASP relaxed 20 defect structures with PBEsol, and then, with r²SCAN, the best at each charge that the defect held. A relaxation stops, often at its first step in the second functional, once it is predicted to gain under 4 meV more in the first or 8 meV in the second, and that gain is counted. One that runs out of steps may have up to 50 meV left. The size correction (after Kumagai and Oba) uses a static permittivity of 11 to 21 by axis.", "Where Ag has a partly filled d or f shell, its levels are less sure, since r²SCAN misplaces such a shell.", "Only the nearest neighbours are listed, so longer bonds may be left out.", "The remaining notes are on the crystal's structure and ground state.", "r²SCAN puts Cu's and Ag's filled d levels too high, so such a compound's gap is typically 0.6 to 1.1 eV too narrow, and can close."], "caution": "Some of these results are doubtful; see the notes after them.", "structure": {"cell": {"a": 12.796, "b": 4.627, "c": 13.274, "beta": 98.65}, "sites": [["Ag", "4a", 0, 0, 0], ["Ag", "4e", 0, 0.4918, 0.25], ["Sb", "8f", 0.2451, 0.0244, 0.8722], ["S", "8f", 0.1087, 0.3075, 0.4142], ["S", "8f", 0.1439, 0.1522, 0.699]], "relaxed_in": "r²SCAN", "starting_structure": "a measured one from the Crystallography Open Database"}, "values": {"host_band_gap_eV": 2.12, "stable_charges": [0, -2], "further_charges_may_be_stable": true, "transition_levels": [{"charges": "0/-2", "above_valence_band_eV": 0.58, "below_conduction_band_eV": 1.54}], "formation_energy_with_fermi_level_at_valence_band_top_eV": {"0": 1.6, "-2": 2.76}, "formation_energy_with_fermi_level_in_mid_gap_eV": 0.64, "growth_for_these_energies": {"favours_the_defect": "most", "chemical_potentials_from_elements_at_0_K_eV": {"Ag": -0.24, "Sb": -0.82}, "in_equilibrium_with": ["elemental S", "solid Ag₃SbS₃ from the Materials Project"]}, "opposite_growth": {"chemical_potentials_from_elements_at_0_K_eV": {"Ag": -0.04, "Sb": 0.0}, "in_equilibrium_with": ["elemental Sb", "solid Sb₂S₃ from the Materials Project"], "adds_to_formation_energy_eV": 0.62}}, "ground_state": {"method": "r²SCAN", "program": "our DFT code", "energy_above_hull_meV_per_atom": 0, "magnetic_order": "none"}, "notes_on_the_results": {"notes": ["Aligned by the mean electrostatic potential, HSE06's valence-band top lies 0.39 eV below r²SCAN's, and its conduction-band bottom 0.14 eV above r²SCAN's, whose gap is 1.59 eV with the supercell's settings. These values leave out spin–orbit coupling, which narrows the ground state's gap by 0.03 eV. Unless it is said below, a deep level stays put while those edges move, so its depth changes by that edge's shift.", "The level (0/−2) is where those two charges cross, but the charge −1 may be stable between them, since the search for a trapped hole found only one that has at most a quarter of its orbital on any one atom, and whose depth this method can't give. Such a carrier can still be a small polaron that one atom shares with its neighbours. By r²SCAN or r²SCAN+rVV10, with the self-interaction taken out, most that we examined had over two thirds of their orbital on seven atoms. The charge of 0 may not be stable at all, since the state at a charge of −1 may lie lower. No positive state was found to be stable in the gap (though the crossing (+2/0) lies only 0.17 eV inside the valence band).", "At a charge of −2, it has 3 S at 2.47 to 2.57 Å and 1 Ag at 2.98 Å, where Sb had 3 S at 2.45 to 2.53 Å, and lies 1.1 Å off the site. At a charge of 0, it has 3 S at 2.41 to 2.71 Å and 1 Ag at 2.85 Å, where Sb had 3 S at 2.45 to 2.53 Å (of which 1 S is now 3.40 Å away), and lies 1.5 Å off the site, and one Ag atom has moved 1.2 Å off its site.", "At a charge of +2 it or the atoms near it can rearrange, but the best such structure that was found misses being stable by 0.33 eV where it comes nearest: it has 5 S at 2.45 to 2.91 Å, where Sb had 3 S at 2.45 to 2.53 Å, and lies 1.2 Å off the site, and one S atom has moved 1.2 Å off its site.", "These further numbers aren't settled. A state at a charge of +1 isn't counted, since a carrier is too loosely held for this method to be trusted on its energy. A state at a charge of −1 isn't counted, since a carrier might trap itself more deeply. If they are counted, then by r²SCAN's own states, at +2, +1, 0, −1 and −2, (+1/0) lies 0.11 eV above the valence-band top, and the metastable (−1/−2) lies 0.47 eV above the valence-band top. A carrier in a wide orbital is counted from its band edge there, and moves with it from r²SCAN to HSE06. The energy of a hole in a wide orbital depends on the cell. At its one k-point, the perfect crystal's highest filled level lies 0.06 eV below the valence-band top. At a charge of −1 the search for a trapped hole found one that is bound by 0.74 eV, but only 21% of it lies on its leading atom. The distortion that traps the hole costs 0.22 eV, so that its light would peak at 1.16 eV.", "These numbers aren't settled, and are only for information. With the Fermi level at the valence-band top, the formation energy came out at 1.94 eV at a charge of +2.", "With the Fermi level less than 0.74 eV below the conduction-band bottom its energy is below zero, so it would form until it had pushed the Fermi level back.", "The remaining notes are on the crystal's structure and ground state.", "Learned potentials relaxed some other structures of this formula and put them higher, and DFT didn't calculate them, so one may still be lower."]}, "run_times": {"this_property": ["Our DFT code, r²SCAN single point (16 atoms, 30 k-points): 12 s on 4 vCPUs (AMD EPYC).", "Our DFT code, HSE06 single point with band energies (16 atoms, 30 k-points, bands at 4 k-points): 2.3 min on 16 vCPUs (AMD EPYC).", "Our DFT code, r²SCAN single point with band energies (16 atoms, 60 k-points, bands at 4 k-points): 20 s on 4 vCPUs (AMD EPYC).", "Our DFT code, r²SCAN DFPT Γ-point phonons, permittivity and Born charges with their ground state (16 atoms, 40 k-points, further k-points of its own for the field's response): 3.3 min on 16 vCPUs (AMD EPYC).", "pydefect, finite-size charge corrections, 26 runs: 2 to 5 s each on 4 vCPUs, summing to 64 s.", "Its runs, timed or not, include those on the perfect crystal, and any on an element, but not those behind its hull of competing phases."]}}